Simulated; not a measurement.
{"formula": "Ti2AlB2", "space_group": "P4/mbm", "property": "Bader charges", "method": {"name": "r²SCAN, with Bader's analysis of the density", "program": "our DFT code", "known_error": "In our tests on over 100 crystals, our DFT code's and VASP's mean charges of an element differed by 0.01 e in the median, and by about 0.3 e at most, in perchlorates, where our DFT code's match a calculation with all the electrons."}, "notes": ["A Bader charge is not an oxidation state: in a salt it's usually smaller, and in an alloy it also counts how the atoms share the space.", "Our own script averages the atoms' charges, and gives any maximum of the density on a bond between two like atoms of a non-metal or metalloid to those atoms.", "Electrons between the atoms, as in an electride, count as an atom's unless the density has a maximum there."], "caution": "The crystal's structure or ground state is in some doubt; see the notes after the results.", "values": {"mean_charges_e": {"Ti": 1.36, "Al": 1.31, "B": -2.01}, "mean_basin_volumes_Å3": {"Ti": 9.4, "Al": 8.4, "B": 14.2}}, "structure": {"cell": {"a": 5.743, "c": 3.378}, "sites": [["Ti", "4g", 0.1762, 0.6762, 0], ["Al", "2b", 0, 0, 0.5], ["B", "4h", 0.3926, 0.8926, 0.5]], "relaxed_in": "r²SCAN", "starting_structure": "a calculated one from the Alexandria database"}, "ground_state": {"method": "r²SCAN", "program": "our DFT code", "energy_above_hull_meV_per_atom": 88, "magnetic_order": "none"}, "notes_on_the_results": {"notes": ["The remaining notes are on the crystal's structure and ground state.", "Another structure of this formula, one from Alexandria in space group Cmmm, lies 63 meV per atom below the crystal."]}, "run_times": {"this_property": ["Our DFT code, r²SCAN single point with Bader charges (10 atoms, 720 k-points): 47 s on 4 vCPUs (Intel Xeon)."]}}